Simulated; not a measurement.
{"material": "amorphous Zr₀.₇La₀.₃O₁.₅₉N₀.₁₈ on 4H-SiC", "family": "amorphous insulators on GaN and silicon carbide", "design": {"channel": "4H-SiC", "host": "Zr", "guest": "La", "share": 0.3, "nitrogen": 0.1}, "what": "one cell of amorphous Zr₀.₇La₀.₃O₁.₅₉N₀.₁₈", "formula": "La10Zr24N6O54", "method": "Quenched from the melt with the learned potential PET-MAD, which also gave the vibrations, and relaxed with its cell in r²SCAN (our DFT code). The gap with vibrations is from one snapshot, so its difference from the gap at rest is noisy. A gap is at Γ. It passes over one filled level for every 20 anions, and up to as many empty ones that are spread over fewer than ten atoms. The optical permittivity is from r²SCAN in VASP.", "check_against_measurements": {"summary": "Barriers for holes were compared with 18 photoemission values from three groups, mostly of simple oxides on GaN. A change of insulator within one group's values was 0.63 eV off, against 1.03 eV for predicting no change, but among the metal oxides alone it was hardly better than predicting no change. Barriers for electrons failed the same check (1.6 eV off, no better than no change), and oxynitrides, the interface's own dipole and the other properties are unchecked.", "properties": {"barrier for holes": {"bar": "missed, with an error in a change of 0.63 eV, where 0.5 was allowed and predicting no change gives 1.03", "least_change_taken_as_resolved": "0.65 eV"}}, "failed": {"barrier for electrons": "an error in a change of 1.63 eV, against a bar of 0.50 and 1.60 for predicting no change"}}, "known_limit": "Against 12 measured cases on GaN and SiC, ten of this method's conduction edges were within about 0.8 eV, as often high as low. MgO's was about 3 eV too low, and that of an oxide of Al and Ti 1.5 eV too high. So a change in the barrier for electrons between insulators was no better than predicting none.", "caveats": ["By our own rule, a cell is partly crystallised if its cations' strongest Bragg peak is over half a perfect crystal's. Glassy ones have 0.15 to 0.4 of it, and some lie between.", "The hybrid's gaps of these glasses can miss those of real films by about 2 eV either way. Silica's is 9.9 eV against a measured 8.9 (Afanas'ev and Stesmans, 2000), and MgO's barriers on GaN are 2.3 eV for holes and 0.1 for electrons, against a measured 1.2 and 2.8 (Supardan and colleagues, 2019)."], "quench_ps": 13.8, "partly_crystallised": false, "density_g_cm3": 5.717, "optical_permittivity_zz": 4.71, "gap_ev": {"r2scan": 3.559, "hse06": 4.433, "dielectric_dependent_pbe0": 4.88, "dielectric_dependent_pbe0_with_vibrations": 4.778}, "cations": {"La": {"anions_around": 7.4, "median_bond_angstrom": 2.499}, "Zr": {"anions_around": 6.083, "median_bond_angstrom": 2.133}}, "largest_force_left_ev_angstrom": 0.039, "structure_from_learned_potential": {"lattice_angstrom": [[10.944, 0.0, 0.0], [0.0, 10.944, 0.0], [0.0, 0.0, 10.944]], "sites_fractional": [["Zr", 0.9576, 0.8206, 0.171], ["La", 0.7029, 0.7379, 0.4538], ["O", 0.3051, 0.3096, 0.8531], ["La", 0.4255, 0.4802, 0.9255], ["O", 0.909, 0.4271, 0.1052], ["N", 0.6629, 0.1404, 0.3736], ["N", 0.6326, 0.3729, 0.2114], ["Zr", 0.4882, 0.0597, 0.4005], ["O", 0.5822, 0.8997, 0.3405], ["Zr", 0.1844, 0.4136, 0.7218], ["O", 0.2933, 0.0763, 0.0292], ["O", 0.11, 0.178, 0.3262], ["La", 0.2218, 0.9905, 0.2283], ["O", 0.8031, 0.5328, 0.3935], ["O", 0.8299, 0.2145, 0.0459], ["O", 0.375, 0.3866, 0.1268], ["O", 0.2761, 0.5697, 0.7946], ["O", 0.943, 0.8496, 0.6754], ["O", 0.3038, 0.6023, 0.2804], ["O", 0.36, 0.8311, 0.201], ["La", 0.5979, 0.7822, 0.0983], ["O", 0.1342, 0.5503, 0.9961], ["Zr", 0.2167, 0.6574, 0.1163], ["N", 0.7695, 0.0344, 0.8109], ["Zr", 0.2137, 0.5108, 0.4356], ["O", 0.0391, 0.5457, 0.7415], ["Zr", 0.3548, 0.6725, 0.666], ["O", 0.6351, 0.5578, 0.0028], ["O", 0.5043, 0.9298, 0.9721], ["O", 0.1429, 0.8178, 0.0545], ["La", 0.3149, 0.8864, 0.9247], ["Zr", 0.7215, 0.3903, 0.0514], ["Zr", 0.7523, 0.9959, 0.2936], ["Zr", 0.842, 0.9936, 0.6259], ["O", 0.2618, 0.6945, 0.4902], ["O", 0.5022, 0.6692, 0.5221], ["O", 0.5273, 0.1091, 0.8094], ["Zr", 0.9512, 0.5087, 0.2823], ["O", 0.1183, 0.4251, 0.2803], ["O", 0.336, 0.3832, 0.3667], ["Zr", 0.6014, 0.9321, 0.7875], ["Zr", 0.5682, 0.4899, 0.6017], ["Zr", 0.8462, 0.033, 0.9816], ["O", 0.2697, 0.0582, 0.7841], ["O", 0.7954, 0.4242, 0.856], ["O", 0.9218, 0.0384, 0.1954], ["Zr", 0.1579, 0.1761, 0.9147], ["O", 0.4305, 0.8528, 0.7215], ["O", 0.7161, 0.3606, 0.5764], ["O", 0.014, 0.6495, 0.1837], ["O", 0.7284, 0.5975, 0.6449], ["O", 0.5185, 0.5926, 0.7595], ["Zr", 0.2571, 0.2874, 0.2351], ["Zr", 0.4022, 0.7506, 0.3616], ["O", 0.0338, 0.5943, 0.4384], ["N", 0.0602, 0.3202, 0.8368], ["O", 0.5442, 0.6506, 0.274], ["O", 0.0986, 0.3901, 0.5419], ["O", 0.1227, 0.2482, 0.0913], ["O", 0.8455, 0.9184, 0.4446], ["La", 0.0634, 0.8011, 0.5021], ["Zr", 0.9847, 0.4658, 0.9228], ["Zr", 0.7124, 0.6149, 0.8368], ["Zr", 0.9648, 0.2256, 0.1839], ["O", 0.5525, 0.4298, 0.4294], ["O", 0.2326, 0.2381, 0.6322], ["O", 0.6896, 0.0027, 0.1119], ["O", 0.6701, 0.9071, 0.6173], ["O", 0.89, 0.3168, 0.3266], ["N", 0.3842, 0.1387, 0.2691], ["O", 0.3286, 0.4921, 0.5876], ["O", 0.8956, 0.8566, 0.0031], ["O", 0.0805, 0.8582, 0.3042], ["Zr", 0.3964, 0.2084, 0.7223], ["La", 0.5065, 0.1337, 0.0634], ["La", 0.7097, 0.2456, 0.7684], ["Zr", 0.7058, 0.324, 0.3812], ["O", 0.8834, 0.634, 0.9007], ["O", 0.432, 0.0943, 0.5758], ["O", 0.6683, 0.7839, 0.8807], ["O", 0.3536, 0.9171, 0.4401], ["N", 0.9174, 0.1658, 0.5925], ["O", 0.7881, 0.7978, 0.2389], ["Zr", 0.2958, 0.963, 0.622], ["La", 0.9032, 0.4681, 0.5903], ["O", 0.1395, 0.0091, 0.5372], ["La", 0.0303, 0.7663, 0.848], ["O", 0.0273, 0.0537, 0.9323], ["Zr", 0.4796, 0.4723, 0.2655], ["Zr", 0.0828, 0.1896, 0.5201], ["O", 0.5165, 0.348, 0.7109], ["O", 0.5935, 0.2997, 0.957], ["O", 0.2067, 0.8069, 0.6974], ["O", 0.3703, 0.6725, 0.0175]]}, "structure_after_r2scan": {"lattice_angstrom": [[10.933, 0.073, 0.054], [0.073, 11.01, 0.222], [0.054, 0.222, 10.929]], "sites_fractional": [["Zr", 0.9662, 0.8239, 0.1735], ["La", 0.7031, 0.7397, 0.4569], ["O", 0.3052, 0.3023, 0.8569], ["La", 0.4213, 0.4756, 0.9235], ["O", 0.9073, 0.4193, 0.1034], ["N", 0.6644, 0.1434, 0.374], ["N", 0.6338, 0.3805, 0.2127], ["Zr", 0.4895, 0.0622, 0.404], ["O", 0.587, 0.9067, 0.3465], ["Zr", 0.1823, 0.4116, 0.7209], ["O", 0.294, 0.0648, 0.0318], ["O", 0.1123, 0.195, 0.3308], ["La", 0.2196, 0.0032, 0.2363], ["O", 0.8, 0.5302, 0.3934], ["O", 0.8318, 0.2143, 0.04], ["O", 0.3692, 0.4055, 0.1289], ["O", 0.2727, 0.5651, 0.789], ["O", 0.9441, 0.852, 0.6812], ["O", 0.3117, 0.6129, 0.2831], ["O", 0.3687, 0.855, 0.1977], ["La", 0.638, 0.7833, 0.0934], ["O", 0.1214, 0.542, 0.9868], ["Zr", 0.1974, 0.6254, 0.1206], ["N", 0.7688, 0.0334, 0.8126], ["Zr", 0.2167, 0.5198, 0.4343], ["O", 0.0346, 0.5387, 0.7357], ["Zr", 0.3544, 0.6746, 0.6632], ["O", 0.6325, 0.5529, 0.9972], ["O", 0.5162, 0.92, 0.974], ["O", 0.1358, 0.7988, 0.0564], ["La", 0.3212, 0.8686, 0.9464], ["Zr", 0.717, 0.3856, 0.0494], ["Zr", 0.7571, 0.0, 0.2993], ["Zr", 0.8434, 0.9968, 0.6277], ["O", 0.2603, 0.6967, 0.49], ["O", 0.5028, 0.6742, 0.5178], ["O", 0.5267, 0.1071, 0.8116], ["Zr", 0.9469, 0.5081, 0.2829], ["O", 0.1301, 0.4554, 0.2603], ["O", 0.3358, 0.3883, 0.3681], ["Zr", 0.599, 0.9321, 0.7854], ["Zr", 0.5596, 0.4885, 0.5971], ["Zr", 0.8493, 0.0346, 0.9802], ["O", 0.2713, 0.0531, 0.789], ["O", 0.7915, 0.4214, 0.8492], ["O", 0.9285, 0.0415, 0.1981], ["Zr", 0.1621, 0.1678, 0.9162], ["O", 0.4307, 0.8492, 0.7256], ["O", 0.7093, 0.3594, 0.5753], ["O", 0.991, 0.6466, 0.1718], ["O", 0.726, 0.595, 0.6377], ["O", 0.5171, 0.5908, 0.7565], ["Zr", 0.2615, 0.2959, 0.2394], ["Zr", 0.4052, 0.7622, 0.3522], ["O", 0.0312, 0.5966, 0.4329], ["N", 0.0615, 0.3153, 0.837], ["O", 0.5503, 0.6612, 0.2674], ["O", 0.1014, 0.392, 0.5386], ["O", 0.1285, 0.2381, 0.0949], ["O", 0.8525, 0.922, 0.4492], ["La", 0.0632, 0.8013, 0.5071], ["Zr", 0.9766, 0.4579, 0.9165], ["Zr", 0.7074, 0.6106, 0.8281], ["Zr", 0.9647, 0.2287, 0.1797], ["O", 0.551, 0.4356, 0.4251], ["O", 0.2301, 0.237, 0.6379], ["O", 0.6961, 0.0046, 0.1156], ["O", 0.6705, 0.9187, 0.6154], ["O", 0.8923, 0.3183, 0.3255], ["N", 0.3861, 0.1452, 0.2681], ["O", 0.337, 0.4932, 0.5848], ["O", 0.8811, 0.8535, 0.0104], ["O", 0.091, 0.8496, 0.3037], ["Zr", 0.3954, 0.2067, 0.7231], ["La", 0.5057, 0.1184, 0.062], ["La", 0.7068, 0.2445, 0.7688], ["Zr", 0.7063, 0.3267, 0.3821], ["O", 0.8785, 0.6285, 0.895], ["O", 0.4303, 0.0959, 0.5773], ["O", 0.6729, 0.7793, 0.8681], ["O", 0.355, 0.9204, 0.4439], ["N", 0.9147, 0.1718, 0.5947], ["O", 0.7967, 0.8041, 0.2514], ["Zr", 0.2935, 0.9635, 0.6292], ["La", 0.9006, 0.4624, 0.5897], ["O", 0.1385, 0.0128, 0.5388], ["La", 0.0277, 0.76, 0.8544], ["O", 0.0307, 0.0456, 0.9349], ["Zr", 0.4818, 0.485, 0.2615], ["Zr", 0.0824, 0.1934, 0.5239], ["O", 0.5124, 0.347, 0.7125], ["O", 0.5902, 0.2939, 0.9629], ["O", 0.2057, 0.805, 0.6971], ["O", 0.349, 0.6587, 0.0234]]}, "run_times": ["r²SCAN and HSE06 on the channel's crystal in our DFT code (8 atoms): 8 s on 16 vCPUs (Intel Xeon).", "melt, quench and vibrations of the glass with PET-MAD, 6 runs (94 atoms): 1,586 to 2,469 s each on 4 vCPUs (AMD EPYC).", "r²SCAN relaxation of the glass in our DFT code, 6 runs (94 atoms): 248 to 371 s each on 16 vCPUs (Intel Xeon).", "levels of the glass in our DFT code, once with HSE06 and twice with dielectric-dependent PBE0, 6 runs (94 atoms): 337 to 538 s each on 16 vCPUs (Intel Xeon).", "melt and quench of the insulator on the channel with PET-MAD, 10 runs (271 atoms): 1,190 to 2,723 s each on 16 vCPUs (AMD EPYC).", "r²SCAN relaxation of the stack in our DFT code, 10 runs (367 atoms): 217 to 417 s each on 16 vCPUs (Intel Xeon)."]}